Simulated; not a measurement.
{"formula": "La2Pd3Au", "space_group": "Fmmm", "property": "Bader charges", "method": {"name": "r²SCAN, with Bader's analysis of the density", "program": "our DFT code", "known_error": "In our tests on over 100 crystals, our DFT code's and VASP's mean charges of an element differed by 0.01 e in the median, and by about 0.3 e at most, in perchlorates, where our DFT code's match a calculation with all the electrons."}, "notes": ["A Bader charge is not an oxidation state: in a salt it's usually smaller, and in an alloy it also counts how the atoms share the space.", "Our own script averages the atoms' charges, and gives any maximum of the density on a bond between two like atoms of a non-metal or metalloid to those atoms.", "Electrons between the atoms, as in an electride, count as an atom's unless the density has a maximum there.", "The values leave out spin–orbit coupling."], "values": {"mean_charges_e": {"La": 1.63, "Pd": -0.79, "Au": -0.9}, "mean_basin_volumes_Å3": {"La": 21.6, "Pd": 23.2, "Au": 25.7}}, "structure": {"cell": {"a": 7.588, "b": 9.654, "c": 15.129}, "sites": [["La", "8f", 0.25, 0.25, 0.25], ["La", "8g", 0.248, 0, 0], ["Pd", "8i", 0, 0, 0.1535], ["Pd", "16m", 0, 0.2466, 0.4122], ["Au", "8i", 0, 0, 0.3303]], "relaxed_in": "r²SCAN", "starting_structure": "a calculated one from the Alexandria database"}, "ground_state": {"method": "r²SCAN", "program": "our DFT code", "energy_above_hull_meV_per_atom": 63, "magnetic_order": "none"}, "notes_on_the_results": {"notes": ["The remaining notes are on the crystal's structure and ground state.", "Another structure of this formula, one from Alexandria in space group Pnma, lies 13 meV per atom below the crystal."]}, "run_times": {"this_property": ["Our DFT code, r²SCAN single point with Bader charges (12 atoms, 320 k-points): 12 s on 16 vCPUs (AMD EPYC)."]}}